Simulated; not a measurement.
{"material": "amorphous SiO₂/largely crystalline HfO₂ with an oxide layer of 50% Mo and 50% Y", "family": "dipole layers between amorphous silica and largely crystalline hafnia", "design": {"dopant": "Y", "codopant": "Mo", "share": 50}, "added_cations_1e14_per_cm2": {"Mo": 3.63, "Y": 3.63}, "method": "Learned potentials made this structure. NEP89 quenched the two films, and PET-MAD relaxed them, and then, with every mass set to 25 u, melted the middle of the stack at 5000 K, held it at 3200 K for 4.5 ps, cooled it to 1400 K in 9 ps and then to 100 K, and relaxed it. r²SCAN at 500 eV (PAW, Γ point, dipole correction) then relaxed it for up to 12 steps, towards 0.12 eV/Å. Atoms tagged 0 stayed where the potentials put them, and those tagged 2 moved as one body. The undoped stacks' and crystalline oxides' values were calculated beforehand in the DFT code, with the same PAW files. A threshold shift is the vacuum step of a blank, which is the same stack with a layer of HfO₂, less this stack's.", "check_against_measurements": "This method missed its check: for six elements, differences between mean shifts were 0.32 V off, where 0.25 was allowed and predicting no change gives 0.44. That supports a large change's direction, and not its size. The other quantities are unchecked. No measured shift was compared for Mo. Measured with Y alone, in other stacks: −0.14 V for 0.1 nm of its oxide, and −0.22 V for 0.7 nm (Zheng et al., IEEE Transactions on Electron Devices, 2022).", "limits": "There is no silicon channel, gate metal or fixed charge, and the layer was put at the interface by hand. The potentials have no explicit long-range electrostatics. PET-MAD's energies favour large dipoles more than r²SCAN's do, so it probably exaggerates differences between layers. The slab's free faces can set its gap. The melt's height is fixed by an assumed volume for each oxide, which the added thickness mostly repeats.", "note": "This is one small glass. Its step scatters from glass to glass by 0.6 to 1.2 V, depending on the layer, so only the mean of many is a prediction. A state's shares are as the DFT code divides it among the atoms, and another division would give other shares.", "zero_of_the_shifts": "The blank only adds HfO₂ to HfO₂, which should shift nothing, yet its vacuum step lies 0.26 ± 0.05 V from that of the stack with no layer, for an unknown cause. So the zero of these shifts is unsure by about that much, and those from the blank were mostly more negative than the measured ones. This layer's mean shift is negative from the blank and positive from the stack with no layer, so the calculation doesn't show which way it moves a threshold.", "threshold_shift_of_all_cells_V": {"mean": -0.226, "standard_error": 0.074, "cells": 128, "mean_from_the_stack_with_no_layer": 0.039}, "r2SCAN": {"vacuum_step_hafnia_less_silica_eV": -0.466, "slab_gap_eV": 2.243, "highest_filled_state_shares": {"O": 0.95, "Si": 0.0, "Hf": 0.04, "Y": 0.0, "Mo": 0.0}, "lowest_empty_state_shares": {"O": 0.36, "Si": 0.0, "Hf": 0.03, "Y": 0.02, "Mo": 0.59}, "threshold_shift_V": -1.084, "largest_force_left_eV_per_angstrom": 0.841, "dopants": {"Mo": {"effective_coordination_number": 3.84, "oxygen_bond_angstrom": 1.784, "share_of_its_oxygens_on_Si": 0.0, "share_of_its_oxygens_on_Hf": 0.59}, "Y": {"effective_coordination_number": 5.51, "oxygen_bond_angstrom": 2.258, "share_of_its_oxygens_on_Si": 0.17, "share_of_its_oxygens_on_Hf": 0.71}}, "Si_O_Si_bridges": 46, "oxygens_on_one_Si": 4, "O_O_bonds": 0}, "structure_from_the_learned_potentials": {"cell_angstrom": [10.5, 10.5, 30.0], "elements": "O O Si O O O O O O O Si O O O Si Si O O Si Si O O Si Si O O Si O Si Si O Si Si Si Si Si O Si Si O Si O Si O O O O O Si O O O O O O Si O O O O O O O Si O O Si O O O O O Hf O O Hf O O O O O Hf Hf Hf O Hf O O O O Hf O O O Hf O O Hf Hf O O O O O O O Hf O O O Hf Hf Hf O O O O O O O O Hf O O O Hf Hf Hf O Hf O Hf O O Hf O O O O Hf Hf Hf O O O O O O O Y O O Y O O O O Mo O O Y Mo O O O O Mo Mo O Y", "tags": "01011101001011010000100101111100011100000000010100001111011111011111100021121221221111222221221111221121121221112112212122112112122221121122122111111111111111111111111111", "positions_angstrom": [[8.918, 8.432, 8.329], [3.068, 0.289, 11.962], [9.775, 1.052, 7.095], [7.801, 10.095, 10.094], [9.653, 8.414, 11.008], [5.611, 0.736, 11.07], [4.837, 8.443, 7.927], [0.556, 7.389, 13.092], [6.283, 1.078, 8.543], [0.777, 1.049, 6.508], [4.931, 7.794, 13.247], [5.702, 6.305, 5.498], [1.133, 10.174, 10.145], [4.999, 6.571, 9.926], [7.134, 6.383, 6.371], [1.768, 9.89, 11.587], [3.78, 4.45, 5.244], [2.109, 9.531, 5.383], [1.842, 8.138, 6.224], [5.511, 2.351, 7.897], [10.369, 5.171, 19.189], [2.535, 3.349, 7.197], [4.111, 5.93, 5.894], [8.112, 3.825, 10.419], [6.579, 3.515, 7.674], [2.248, 8.364, 11.422], [0.585, 1.132, 9.788], [1.297, 3.536, 12.284], [10.058, 8.595, 12.586], [8.459, 8.614, 9.91], [4.159, 5.885, 7.518], [8.142, 3.76, 7.396], [2.794, 3.078, 8.766], [2.085, 7.209, 12.536], [2.537, 4.267, 11.525], [10.31, 2.93, 12.194], [8.94, 2.442, 6.796], [2.239, 0.499, 6.081], [9.228, 8.556, 6.738], [8.087, 7.658, 5.969], [5.133, 6.892, 8.361], [8.111, 5.044, 6.371], [3.501, 2.99, 5.933], [4.367, 2.756, 8.966], [4.866, 2.257, 6.423], [10.422, 1.738, 11.097], [2.849, 6.98, 5.575], [6.932, 4.898, 10.788], [3.508, 9.333, 8.256], [3.264, 0.193, 7.362], [6.653, 6.576, 7.913], [2.259, 8.384, 7.793], [7.359, 7.522, 10.444], [3.932, 3.794, 12.153], [2.31, 5.831, 11.821], [4.418, 10.186, 11.256], [0.204, 7.961, 6.281], [2.446, 4.196, 9.885], [7.564, 2.296, 10.503], [5.632, 6.513, 12.395], [5.067, 9.045, 12.238], [3.356, 7.505, 13.536], [8.663, 4.085, 8.907], [6.862, 0.91, 10.056], [3.869, 9.736, 9.785], [9.28, 4.012, 11.517], [6.305, 6.383, 10.874], [1.847, 1.864, 9.17], [0.577, 9.952, 12.716], [9.102, 10.183, 6.486], [2.8, 1.732, 5.15], [9.939, 0.973, 8.715], [10.283, 7.973, 24.423], [5.094, 5.143, 21.152], [1.51, 2.585, 21.123], [6.783, 2.725, 24.425], [1.598, 5.108, 21.122], [1.536, 4.018, 24.797], [3.283, 1.25, 23.036], [1.917, 6.043, 17.24], [10.281, 9.224, 22.84], [3.283, 2.724, 24.423], [4.953, 6.38, 19.464], [1.652, 6.232, 19.343], [5.505, 1.755, 17.09], [10.286, 3.771, 20.706], [8.533, 1.579, 24.85], [3.283, 6.5, 23.038], [6.784, 6.5, 23.037], [8.532, 9.268, 24.797], [8.533, 5.387, 23.325], [8.622, 10.403, 21.198], [10.284, 6.502, 23.034], [1.532, 1.577, 24.848], [1.539, 1.177, 19.669], [8.467, 5.107, 21.096], [10.32, 10.267, 19.154], [10.222, 8.944, 20.74], [3.283, 7.974, 24.425], [5.033, 1.578, 24.849], [6.993, 2.424, 19.017], [3.354, 4.992, 19.188], [10.282, 1.251, 23.037], [7.382, 4.678, 13.813], [5.082, 7.818, 20.902], [5.034, 6.828, 24.849], [6.743, 8.985, 20.715], [6.782, 9.223, 22.841], [10.282, 3.975, 22.843], [6.564, 7.575, 18.754], [8.569, 1.15, 19.54], [6.251, 7.582, 16.633], [6.784, 7.972, 24.424], [5.378, 4.16, 15.879], [5.097, 2.614, 20.884], [5.029, 4.018, 24.798], [8.53, 4.02, 24.799], [7.158, 0.626, 14.901], [6.783, 1.25, 23.038], [8.531, 2.595, 21.0], [8.535, 6.827, 24.85], [5.033, 0.137, 23.325], [10.042, 7.927, 18.55], [1.466, 10.329, 21.218], [3.283, 3.974, 22.84], [3.311, 3.655, 20.741], [6.8, 3.718, 20.747], [1.532, 0.138, 23.322], [6.588, 4.891, 18.949], [5.033, 5.388, 23.325], [5.032, 9.268, 24.798], [8.532, 0.139, 23.324], [6.783, 3.973, 22.842], [1.349, 7.784, 20.702], [3.244, 8.948, 20.687], [1.531, 9.268, 24.796], [8.236, 3.274, 16.287], [3.081, 10.267, 19.215], [3.283, 9.222, 22.84], [10.283, 2.724, 24.425], [6.542, 3.58, 17.332], [1.532, 5.388, 23.325], [1.532, 6.827, 24.85], [6.927, 10.32, 19.279], [5.707, 7.665, 14.658], [3.292, 7.523, 19.21], [5.414, 9.454, 16.684], [3.227, 5.259, 14.821], [9.752, 2.294, 13.561], [5.043, 4.608, 13.719], [8.166, 8.527, 16.675], [10.33, 2.296, 19.225], [4.977, 1.032, 19.334], [4.993, 10.286, 21.18], [0.134, 9.654, 16.059], [8.492, 7.869, 20.747], [8.773, 0.521, 17.398], [5.627, 0.497, 15.769], [2.925, 3.486, 16.876], [3.128, 2.302, 19.229], [9.348, 0.403, 14.45], [8.411, 4.78, 15.225], [4.783, 6.317, 17.251], [9.99, 5.192, 14.829], [7.654, 5.919, 16.487], [4.374, 0.733, 14.666], [3.296, 5.1, 16.571], [9.555, 9.389, 17.398], [8.87, 9.033, 13.537], [8.494, 6.332, 19.194]]}, "structure_after_r2SCAN": {"cell_angstrom": [10.5, 10.5, 30.0], "elements": "O O Si O O O O O O O Si O O O Si Si O O Si Si O O Si Si O O Si O Si Si O Si Si Si Si Si O Si Si O Si O Si O O O O O Si O O O O O O Si O O O O O O O Si O O Si O O O O O Hf O O Hf O O O O O Hf Hf Hf O Hf O O O O Hf O O O Hf O O Hf Hf O O O O O O O Hf O O O Hf Hf Hf O O O O O O O O Hf O O O Hf Hf Hf O Hf O Hf O O Hf O O O O Hf Hf Hf O O O O O O O Y O O Y O O O O Mo O O Y Mo O O O O Mo Mo O Y", "tags": "01011101001011010000100101111100011100000000010100001111011111011111100021121221221111222221221111221121121221112112212122112112122221121122122111111111111111111111111111", "positions_angstrom": [[8.918, 8.432, 8.329], [3.12, 0.193, 11.96], [9.775, 1.052, 7.095], [7.783, 10.064, 10.078], [9.638, 8.447, 11.052], [5.632, 0.705, 11.098], [4.837, 8.443, 7.927], [0.582, 7.341, 13.048], [6.283, 1.078, 8.543], [0.777, 1.049, 6.508], [4.951, 7.679, 13.173], [5.702, 6.305, 5.498], [1.183, 10.147, 10.113], [5.016, 6.546, 9.916], [7.134, 6.383, 6.371], [1.824, 9.807, 11.549], [3.78, 4.45, 5.244], [2.109, 9.531, 5.383], [1.842, 8.138, 6.224], [5.511, 2.351, 7.897], [10.668, 4.466, 18.671], [2.535, 3.349, 7.197], [4.111, 5.93, 5.894], [8.126, 3.794, 10.394], [6.579, 3.515, 7.674], [2.266, 8.271, 11.355], [0.583, 1.094, 9.808], [1.352, 3.446, 12.191], [10.113, 8.605, 12.629], [8.476, 8.596, 9.922], [4.159, 5.885, 7.518], [8.142, 3.76, 7.396], [2.794, 3.078, 8.766], [2.117, 7.156, 12.523], [2.571, 4.225, 11.432], [10.348, 2.924, 12.113], [8.94, 2.442, 6.796], [2.239, 0.499, 6.081], [9.228, 8.556, 6.738], [8.087, 7.658, 5.969], [5.133, 6.892, 8.361], [8.111, 5.044, 6.371], [3.501, 2.99, 5.933], [4.367, 2.756, 8.966], [4.866, 2.257, 6.423], [10.381, 1.624, 11.152], [2.849, 6.98, 5.575], [6.917, 4.826, 10.788], [3.508, 9.333, 8.256], [3.264, 0.193, 7.362], [6.653, 6.576, 7.913], [2.259, 8.384, 7.793], [7.405, 7.454, 10.425], [3.972, 3.605, 11.862], [2.373, 5.751, 11.867], [4.461, 10.112, 11.244], [0.204, 7.961, 6.281], [2.409, 4.262, 9.797], [7.569, 2.272, 10.525], [5.644, 6.38, 12.346], [5.113, 8.887, 12.093], [3.377, 7.493, 13.516], [8.663, 4.085, 8.907], [6.859, 0.885, 10.056], [3.886, 9.742, 9.765], [9.374, 4.008, 11.387], [6.327, 6.341, 10.845], [1.826, 1.897, 9.232], [0.668, 9.909, 12.686], [9.102, 10.183, 6.486], [2.8, 1.732, 5.15], [9.939, 0.973, 8.715], [10.574, 7.299, 23.902], [5.316, 4.466, 20.654], [1.809, 1.927, 20.593], [7.074, 2.051, 23.904], [1.89, 4.454, 20.592], [1.827, 3.345, 24.276], [3.574, 0.576, 22.515], [2.173, 5.59, 16.729], [10.572, 8.551, 22.318], [3.574, 2.05, 23.902], [5.221, 5.731, 19.021], [1.882, 5.66, 18.863], [5.595, 1.229, 16.631], [10.579, 3.083, 20.182], [8.824, 0.906, 24.329], [3.574, 5.827, 22.517], [7.075, 5.826, 22.516], [8.822, 8.594, 24.276], [8.824, 4.714, 22.804], [8.952, 9.742, 20.671], [10.575, 5.829, 22.513], [1.823, 0.904, 24.327], [1.854, 0.531, 19.141], [8.766, 4.427, 20.565], [10.606, 9.56, 18.618], [10.535, 8.278, 20.261], [3.574, 7.3, 23.904], [5.324, 0.904, 24.328], [7.346, 1.799, 18.419], [3.611, 4.379, 18.604], [10.573, 0.577, 22.516], [7.726, 4.551, 13.48], [5.37, 7.161, 20.449], [5.324, 6.154, 24.328], [7.05, 8.32, 20.2], [7.073, 8.55, 22.32], [10.573, 3.301, 22.322], [6.853, 6.957, 18.369], [8.872, 0.478, 18.977], [6.587, 7.078, 16.321], [7.075, 7.299, 23.903], [5.665, 3.492, 15.306], [5.391, 1.963, 20.328], [5.32, 3.345, 24.277], [8.82, 3.346, 24.278], [7.012, 0.262, 14.429], [7.074, 0.577, 22.516], [8.827, 1.9, 20.453], [8.826, 6.154, 24.329], [5.324, -0.536, 22.803], [10.584, 7.148, 18.155], [1.755, 9.685, 20.692], [3.574, 3.3, 22.318], [3.591, 3.029, 20.191], [7.1, 3.033, 20.226], [1.823, -0.536, 22.801], [6.822, 4.263, 18.532], [5.324, 4.714, 22.804], [5.323, 8.594, 24.277], [8.822, -0.535, 22.803], [7.074, 3.299, 22.32], [1.681, 7.132, 20.304], [3.548, 8.312, 20.193], [1.822, 8.595, 24.274], [8.457, 2.467, 15.775], [3.378, 9.625, 18.704], [3.574, 8.549, 22.319], [10.574, 2.05, 23.904], [6.813, 3.064, 16.817], [1.823, 4.715, 22.804], [1.823, 6.154, 24.328], [7.255, 9.694, 18.795], [5.875, 7.657, 14.485], [3.574, 6.89, 18.736], [5.828, 8.951, 16.655], [3.725, 5.047, 14.398], [9.673, 2.512, 13.551], [5.397, 4.166, 13.278], [8.598, 7.595, 16.344], [10.638, 1.613, 18.676], [5.272, 0.382, 18.814], [5.291, 9.628, 20.651], [0.694, 8.652, 15.728], [8.811, 7.208, 20.193], [9.207, -0.261, 16.734], [5.653, -0.16, 15.484], [3.076, 3.048, 16.185], [3.412, 1.682, 18.678], [9.19, 0.471, 14.612], [8.825, 4.096, 14.772], [5.163, 5.7, 16.795], [10.301, 4.9, 14.655], [7.931, 4.977, 16.226], [4.232, -0.192, 14.602], [3.556, 4.662, 16.113], [10.036, 8.538, 16.942], [8.991, 9.049, 13.649], [8.804, 5.637, 18.665]]}, "run_times": ["melt and quench of 2 cells with the learned potential PET-MAD, 64 runs (170 atoms): 2,051 to 5,493 s each on 4 vCPUs (AMD EPYC, Intel Xeon).", "r²SCAN relaxation, 128 runs (170 atoms): 131 to 1,350 s each on 16 vCPUs (AMD EPYC, Intel Xeon).", "HSE06 single point, 4 runs (170 atoms): 487 to 845 s each on 16 vCPUs (AMD EPYC, Intel Xeon)."]}